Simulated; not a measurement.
{"material": "A free film of polar orthorhombic (Pca2₁) HfO2 with (010) faces, 6 layers of cations thick, with its lattice free, bare", "series": ["A free film of polar orthorhombic (Pca2₁) HfO2 with (010) faces, 6 layers of cations thick, bare. What changes is the strain.", "A free film of HfO2 with faces that come from the fluorite cube's {100}, 6 layers of cations thick, with its lattice free, bare. What changes is the phase and its face.", "A free film of a compound in the phase polar orthorhombic (Pca2₁) with (010) faces, 6 layers of cations thick, with its lattice free, bare. What changes is the compound.", "A free film of polar orthorhombic (Pca2₁) HfO2 with (010) faces, with its lattice free, bare. What changes is the thickness."], "method": "Plane-wave PAW DFT in VASP 6.6.1, with static nuclei and a 600 eV cutoff, on a neutral periodic film of Hf12O24 with 14 Å of vacuum and a dipole correction. It was cut from the crystal's r²SCAN+rVV10 structure (indexed on a cell of 5.225, 5.015 and 5.038 Å at 90.0°, 90.0° and 90.0°), with a face of 5.038 × 5.225 Å at 90.0°. Energies are on a 2×2 k-mesh that is shifted off Γ. Levels are on a 2×2 one with Γ, which can miss a band's edge, and so are HSE06's energies, as differences from r²SCAN+rVV10's. One-shot HSE06 is HSE06's energy and levels on r²SCAN+rVV10's orbitals, without self-consistency. There is no vibrational energy, substrate or electrode. It began as the film that was found at that lattice with the help of the learned potential PET-MAD, whose search is in its own record, and r²SCAN+rVV10 then relaxed its atoms and its face's cell, with steps from PET-MAD. Areas are those before that, and its bonds are compared with the crystal's with that strain undone. Every atom was free, with no symmetry. The other functionals' values are single points on that structure and on its crystal's. By our own marks, a film keeps its phase if at most a twentieth of its middle layers' bonds break, as few are new, and as vectors they lie within 0.35 Å of the crystal's on average. A bond that moves by over 1.2 Å counts as broken.", "known_errors": ["r²SCAN+rVV10's bare surface energies, as means over Wulff shapes, against 17 measured on oxides, nearly all by calorimetry on powders: 28% off on average (our mark is 25%), and 7 are too large in size; the changes between them are 79% off (mark 50%), and 37 of 49 go the right way. This missed our marks. The measurements disagree too: monoclinic ZrO2 has 3.45 J/m² by its heat of solution (Radha et al., 2009), and 1.93 by that of adsorbing water (Drazin and Castro, 2015).", "r²SCAN+rVV10's shifts of the outer atoms, against 18 from diffraction on TiO2, Al2O3, MgO and ZnO: 64% off on average (our mark is 40%), and 12 are too large in size; 16 of 18 have the right sign. This missed our marks.", "The crystals' ionisation energies in HSE06, one-shot or self-consistent, against 9 from photoemission on oxides and GaN: 7% off on average (our mark is 10%), and 3 are too large in size; the changes between them are 71% off (mark 50%), and 24 of 27 go the right way. This missed our marks.", "A search with twice the effort, from another seed, found a lower form, by over 0.02 J/m², in 0 of 40 bare films that keep their phase. The largest gain was 0.00 J/m², or 0% of their mean surface energy.", "The records give the forms so found, but a film with no such start may have missed as much.", "In PBEsol, Quantum ESPRESSO's energies for each area differ from VASP's by 1.1% on average, in 82 of our bare films.", "On average over the 348 of our bare HfO2 films that had both, one-shot HSE06 differs from self-consistent HSE06 by 0.3% in the energy for each area, +0.05 eV (+0.6%) in the ionisation energy and +0.13 eV (+2.5%) in the gap.", "Another code, our DFT code, with its own PAW files, puts the polar, antipolar and tetragonal crystals' r²SCAN+rVV10 energies over the monoclinic's within 2.1 meV per cation of VASP's, and within 3.5%."], "doubts": ["Some of these results are doubtful; see the notes after them."], "thickness_at_the_crystal's_density_nm": 1.5, "r²SCAN+rVV10_phase": "Of the 40 bonds that its middle has as cut, it has broken 0, and it has made 0 new. As vectors they lie 0.05 Å from the crystal's. The coordination there is 6.9. So it keeps its phase.", "energies": {"about": "The film's energy over that of its crystal, for the area of its two faces, so it's their mean.", "surface_energy_J_per_m2": {"r²SCAN+rVV10": 2.314, "r²SCAN": 2.059, "PBEsol": 1.9, "LDA": 2.127, "one-shot HSE06": 1.913, "HSE06": 1.907, "spread_as_percent_of_the_main_value": 18}, "the_compound's_usual_phase": "monoclinic (P2₁/c)", "the_film's_energy_over_that_phase's_crystal_meV_per_cation": {"r²SCAN+rVV10": 678.4, "r²SCAN": 625.5, "PBEsol": 580.2, "LDA": 631.0, "one-shot HSE06": 595.7, "HSE06": 594.7}, "its_own_crystal's_part_of_that_meV_per_cation": {"r²SCAN+rVV10": 44.8, "r²SCAN": 61.7, "PBEsol": 60.0, "LDA": 48.6, "one-shot HSE06": 71.9, "HSE06": 72.4}}, "r²SCAN+rVV10_stress": {"principal_strains_percent": [1.06, -0.69], "energy_gained_by_freeing_the_lattice_meV_per_cation": 4.4}, "r²SCAN+rVV10_polarisation": {"cations'_mean_shift_against_the_anions_along_x_y_and_the_normal_A": {"in_the_crystal": [-0.287, 0.0, 0.0], "in_the_film's_middle": [-0.29, 0.0, 0.0]}, "about_that_shift": "The film's is the crystal's, plus the mean change in each middle cation's offset from the centre of the 8 anions that are its nearest in the unstrained crystal.", "that_shift_in_the_middle_along_the_crystal's_as_percent_of_it": 101}, "levels_eV": {"the_top's_vacuum_over_the_bottom's": {"r²SCAN+rVV10": 0.0, "r²SCAN": 0.0, "PBEsol": 0.0, "LDA": 0.0, "HSE06": 0.0}, "about_the_edges": "Against the vacuum beside each face. The film's own edges are its last filled and first empty levels, wherever in the film they lie. The crystal's edges are those of the bulk, placed by the mean potential at the middle layers' cations, so they leave out surface states and confinement.", "the_film's_own_edges": {"r²SCAN+rVV10": {"top": {"ionisation_energy": 7.49, "electron_affinity": 3.2}, "bottom": {"ionisation_energy": 7.49, "electron_affinity": 3.19}, "gap": 4.3}, "one-shot HSE06": {"top": {"ionisation_energy": 8.23, "electron_affinity": 2.76}, "bottom": {"ionisation_energy": 8.23, "electron_affinity": 2.76}, "gap": 5.48}, "HSE06": {"top": {"ionisation_energy": 8.21, "electron_affinity": 2.84}, "bottom": {"ionisation_energy": 8.21, "electron_affinity": 2.84}, "gap": 5.37}}, "the_crystal's_edges": {"r²SCAN+rVV10": {"top": {"ionisation_energy": 7.94, "electron_affinity": 2.94}, "bottom": {"ionisation_energy": 7.94, "electron_affinity": 2.94}, "gap": 5.01}, "one-shot HSE06": {"top": {"ionisation_energy": 8.7, "electron_affinity": 2.42}, "bottom": {"ionisation_energy": 8.7, "electron_affinity": 2.42}, "gap": 6.27}, "HSE06": {"top": {"ionisation_energy": 8.7, "electron_affinity": 2.52}, "bottom": {"ionisation_energy": 8.7, "electron_affinity": 2.52}, "gap": 6.18}}}, "r²SCAN+rVV10_structure": {"about": "Coordinations are Hoppe's effective ones, with their weighted bond lengths. An anion's charge is Bader's, with its hydrogens'. A face's anions are those down to 1.2 Å under its outer layer of cations.", "space_group_within_0.05_A": "Pca2_1", "its_cut_leaves_two_like_faces": true, "the_crystal": {"coordination": 6.8, "bond_A": 2.131, "bader_charge_e": 2.66, "anions": ["4 O on 3 cations at 2.10 Å, -1.32 e", "4 O on 4 cations at 2.17 Å, -1.34 e"]}, "layers_of_cations_from_the_top": {"coordination": [5.4, 6.8, 6.9, 6.9, 6.8, 5.4], "bond_A": [2.075, 2.129, 2.137, 2.137, 2.129, 2.075], "bader_charge_e": [2.57, 2.65, 2.66, 2.66, 2.65, 2.57]}, "spacings_between_them_A": [2.247, 2.691, 2.312, 2.691, 2.247], "their_changes_from_the_crystal's_percent": [-3.5, 0.2, -0.7, 0.2, -3.5], "each_face's_anions_and_any_foreign_ones_inside": {"top": ["2 O on 2 cations at 1.98 Å, -1.23 e", "2 O on 4 cations at 2.21 Å, -1.37 e"], "bottom": ["2 O on 2 cations at 1.98 Å, -1.23 e", "2 O on 4 cations at 2.21 Å, -1.37 e"]}, "cell_A": [[5.091, 0.0, 0.0], [0.0, 5.189, 0.0], [0.0, 0.0, 28.2]], "fractional_positions": {"O": "0.8982 0.6489 0.7513; 0.3981 0.8383 0.7513; 0.9817 0.2234 0.6873; 0.4817 0.2638 0.6873; 0.4946 0.7408 0.6657; 0.9946 0.7463 0.6657; 0.6089 0.1216 0.6024; 0.1089 0.3654 0.6024; 0.1157 0.8678 0.5747; 0.6157 0.6192 0.5747; 0.4946 0.2538 0.5078; 0.9946 0.2332 0.5078; 0.9946 0.7332 0.4922; 0.4946 0.7538 0.4922; 0.6157 0.1192 0.4253; 0.1157 0.3678 0.4253; 0.1088 0.8654 0.3976; 0.6089 0.6215 0.3976; 0.9945 0.2463 0.3343; 0.4945 0.2407 0.3343; 0.4816 0.7638 0.3127; 0.9816 0.7233 0.3127; 0.3979 0.3383 0.2487; 0.8979 0.1488 0.2487", "Hf": "0.2221 0.5591 0.7161; 0.7221 0.9280 0.7161; 0.2400 0.0376 0.6364; 0.7400 0.4496 0.6364; 0.2459 0.5300 0.5410; 0.7459 0.9571 0.5410; 0.7459 0.4571 0.4590; 0.2459 0.0300 0.4590; 0.7399 0.9495 0.3636; 0.2399 0.5375 0.3636; 0.7219 0.4280 0.2839; 0.2219 0.0590 0.2839"}}, "notes_on_the_results": {"doubts": ["It isn't the lowest form, as even at the crystal's own lattice a film that we count as having left this phase lies 0.42 J/m² lower in r²SCAN+rVV10."]}, "run_times": ["a crystal's r²SCAN+rVV10 relaxation in VASP, with steps from PET-MAD (12 atoms): 430 s on 8 vCPUs (AMD EPYC).", "a search of the faces with the learned potential PET-MAD, 3 runs (36 atoms): 121 to 389 s each on 16 vCPUs (AMD EPYC).", "a film's r²SCAN+rVV10 relaxation in VASP, with steps from PET-MAD, 11 runs (36 atoms): 285 to 602 s each on 16 vCPUs (AMD EPYC, Intel Xeon).", "relaxations with the learned potential PET-MAD, 7 runs (36 atoms): 43 to 92 s each on 8 vCPUs (AMD EPYC, Intel Xeon).", "a film's single points in VASP, in r²SCAN+rVV10, r²SCAN, PBEsol and the LDA, with Bader's charges by critic2 (36 atoms): 485 s on 16 vCPUs (AMD EPYC).", "a film's one-shot HSE06 single point in VASP, after one in r²SCAN+rVV10 (36 atoms): 292 s on 16 vCPUs (AMD EPYC).", "a film's HSE06 single point in VASP, after one in r²SCAN+rVV10 (36 atoms): 1,458 s on 32 vCPUs (AMD EPYC).", "a crystal's single points in VASP, in r²SCAN+rVV10, r²SCAN, PBEsol and the LDA, with Bader's charges by critic2, 2 runs (12 atoms): 212 to 257 s each on 8 vCPUs (AMD EPYC).", "a crystal's one-shot HSE06 single point in VASP, after one in r²SCAN+rVV10, 3 runs (12 atoms): 124 to 157 s each on 8 vCPUs (AMD EPYC).", "a crystal's HSE06 single point in VASP, after one in r²SCAN+rVV10 (12 atoms): 361 s on 16 vCPUs (AMD EPYC).", "a crystal's HSE06 single point in VASP, after one in r²SCAN+rVV10, 2 runs (12 atoms): 583 to 599 s each on 32 vCPUs (AMD EPYC).", "a crystal's r²SCAN+rVV10 relaxation in VASP, with steps from PET-MAD (12 atoms): 473 s on 16 vCPUs (AMD EPYC).", "a crystal's single points in VASP, in r²SCAN+rVV10, r²SCAN, PBEsol and the LDA, with Bader's charges by critic2 (12 atoms): 176 s on 16 vCPUs (AMD EPYC)."]}